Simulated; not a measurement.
{"formula": "Ba2Cu2TeSF2", "space_group": "P4mm", "property": "spin–orbit splittings at the band edges", "method": {"name": "r²SCAN with spin–orbit coupling", "program": "dft", "known_error": "In our tests on 11 semiconductors with no atom heavier than tellurium, r²SCAN's split-off energies were typically 5% under the measured ones (in Carrier and Wei, arXiv:cond-mat/0403409), while its gaps are usually too narrow, and its spin splittings have had only one test against measurement (Sakano et al., arXiv:1205.3005)."}, "notes": ["The bands, and so the gap, were made self-consistent with spin–orbit coupling, with no atom moved.", "The remaining notes are on the crystal's structure and ground state.", "r²SCAN puts Cu's and Ag's filled d levels too high, so such a compound's gap is typically 0.6 to 1.1 eV too narrow, and can close."], "values": {"r²SCAN_gap_without_the_coupling_eV": 1.55, "r²SCAN_gap_with_the_coupling_eV": 1.45, "valence_top_at": "Γ", "conduction_bottom_at": "Γ", "valence_spin_splitting_meV": 0, "valence_spin_splitting_coefficient_α_eV_Å": 0.07, "conduction_spin_splitting_meV": 0, "conduction_spin_splitting_coefficient_α_eV_Å": "under 0.05"}, "structure": {"cell": {"a": 4.242, "c": 9.36}, "sites": [["Ba", "1a", 0, 0, 0], ["Ba", "1b", 0.5, 0.5, 0.3331], ["Cu", "2c", 0.5, 0, 0.7016], ["Te", "1a", 0, 0, 0.5314], ["S", "1b", 0.5, 0.5, 0.8347], ["F", "2c", 0.5, 0, 0.1684]], "relaxed_in": "r²SCAN", "starting_structure": "a calculated one from the Open Quantum Materials Database"}, "ground_state": {"method": "r²SCAN", "program": "dft", "energy_above_hull_meV_per_atom": 20, "magnetic_order": "none"}, "notes_on_the_results": {"notes": ["Without the coupling, neither edge is a threefold level that lies clear of the other bands, so no split-off energy is given.", "Spins at the valence edge: the band's two branches lie within 1 meV of each other. Near Γ they part by 2αk, with a linear coefficient α of 0.07 eV Å across [0 0 1] and next to nothing along it. The two branches carry next to no spin.", "Spins at the conduction edge: the band's two branches lie within 1 meV of each other. Near Γ they have no splitting that is linear in k, or one with a coefficient under 0.05 eV Å. The fit gives about 0.005, which is too small to be resolved here."]}, "run_times": {"this_property": ["r²SCAN+SOC single point with band energies (8 atoms, 64 k-points, with a search for the band edges over many further k-points): 28 s on 16 vCPUs (AMD EPYC)."]}}